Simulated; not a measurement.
{"material": "Tl(0001) on B-ended MgB₂(10−14) (aluminium diboride structure)", "family": "metal films on borides", "design": {"metal": "Tl(0001)", "substrate": "MgB2(10-14):B"}, "interface": "Tl(0001) on B-ended MgB₂(10−14) (aluminium diboride structure)", "metal_structure": "hcp", "model": "A clean film on a clean face, at 0 K. It is strained to a common cell with at least six of its atoms to a layer, and never to a smaller one or a multiple of that, even where the two lattices match, so it usually meets the face at many different sites. The work of adhesion is the work to part them, or twice the metal's surface energy if that is less. The contact angle follows from it by the Young–Dupré equation.", "method": "r²SCAN+rVV10 with PAW at 450 eV, in the DFT code. The learned potential PET-MAD searched for the face's reconstruction and the film's placing, and DFT relaxed the lowest that it found, with the ceramic's lower half held and the film's outer layers rigid. There is no dipole correction. Each material's crystal and surface energy, and an insulator's band edges, were calculated once beforehand, and aren't among this design's timed runs.", "check_against_measurements": {"summary": "The work of adhesion was compared with published wetting, mostly read at second hand (Samsonov 1973, Passerone 2006 and 2007, and others). Nearly all is of liquid drops, whose works were divided by 0.78, the median ratio of the liquids' measured tensions to the calculated surface energies. On 18 pairs, changes were 1.21 J/m² off, against 1.36 for predicting none. All 18 were calculated to wet fully, though 13 were measured at over 90°, perhaps on oxidised faces. Each value is then twice the metal's surface energy, whatever the substrate. With one disputed pair, Cu on TiB₂, the method is no better than predicting no change. The height is unchecked. Those pairs are all on TiB₂, ZrB₂ and HfB₂, so the other borides are unchecked, as are films of Sb, Bi and compounds.", "properties": {"work of adhesion": {"bar": "missed, with an error in a change of 1.21 J/m² where at most 0.45 was allowed, and 55% of signs right where 80% were needed", "least_change_taken_as_resolved": "1.3 J/m²"}}}, "warnings": ["This face's ending names its highest atoms, or an ionic crystal's highest cation, which needn't make up its whole outer plane."], "caution": "Some of these results are doubtful; see the notes after them.", "work_of_adhesion_J_per_m2": 0.94, "work_to_part_J_per_m2": 1.14, "work_to_part_before_sides_relax_J_per_m2": 1.43, "work_to_part_by_PET_MAD_J_per_m2": 0.85, "given_back_as_sides_relax_J_per_m2": {"film": 0.26, "ceramic": 0.03}, "contact_angle_degrees": 0, "metal_surface_energy_J_per_m2": 0.47, "ceramic_surface_energy_mean_of_both_faces_J_per_m2": 2.19, "first_layer_above_highest_ceramic_atom_angstrom": 1.18, "first_layer_to_nearest_ceramic_atom": {"Tl–B": {"least_angstrom": 2.62, "mean_angstrom": 3.29, "film_atoms": 10, "film_atoms_near_the_least": 7, "near_means_within_angstrom": 0.35}, "Tl–Mg": {"least_angstrom": 2.88, "mean_angstrom": 3.44, "film_atoms": 10, "film_atoms_near_the_least": 6, "near_means_within_angstrom": 0.35}}, "in_the_top_angstrom_of_a_cell_of_the_bare_face": "2 B", "area_angstrom2": 103.0, "film_principal_strains": [0.0284, -0.0503], "angle_as_laid_between_film_shortest_in_plane_bond_and_face_shortest_repeat_degrees": 18.3, "k_mesh": [3, 2, 1], "crystals": ["MgB₂ is indexed in P6/mmm, with a = 3.067 Å, c = 3.504 Å, as DFT relaxed it. It started from the Crystallography Open Database's entry 1000026, which PET-MAD relaxed first."], "structure_relaxed_by_PET_MAD": {"cell_angstrom": [[-4.424, 8.069, 0.0], [-11.286, -2.69, 0.0], [0.0, 0.0, 29.56]], "elements": ["B", "B", "B", "B", "B", "B", "Mg", "Mg", "Mg", "B", "B", "B", "B", "B", "B", "Mg", "Mg", "Mg", "B", "B", "B", "B", "B", "B", "Mg", "Mg", "Mg", "B", "B", "B", "B", "B", "B", "Mg", "Mg", "Mg", "B", "B", "B", "B", "B", "B", "Mg", "Mg", "Mg", "B", "B", "B", "B", "B", "B", "Mg", "Mg", "Mg", "B", "B", "B", "B", "B", "B", "Mg", "Mg", "Mg", "B", "B", "B", "B", "B", "B", "Mg", "Mg", "Mg", "B", "B", "B", "B", "B", "B", "Mg", "Mg", "Mg", "B", "B", "B", "B", "B", "B", "Mg", "Mg", "Mg", "Tl", "Tl", "Tl", "Tl", "Tl", "Tl", "Tl", "Tl", "Tl", "Tl", "Tl", "Tl", "Tl", "Tl", "Tl", "Tl", "Tl", "Tl", "Tl", "Tl", "Tl", "Tl", "Tl", "Tl", "Tl", "Tl", "Tl", "Tl", "Tl", "Tl", "Tl", "Tl", "Tl", "Tl", "Tl", "Tl", "Tl", "Tl", "Tl", "Tl"], "positions_angstrom": [[-13.05, 2.452, 13.97], [-11.418, -0.158, 13.937], [-14.501, 5.155, 13.951], [-12.191, 1.18, 13.955], [-10.861, -1.59, 13.968], [-13.768, 3.814, 13.956], [-8.536, 2.322, 12.831], [-7.068, -0.369, 12.821], [-10.005, 5.015, 12.815], [-11.656, -1.157, 12.517], [-14.61, 4.224, 12.519], [-13.139, 1.529, 12.525], [-11.767, 0.536, 12.318], [-10.277, -2.148, 12.312], [-13.236, 3.226, 12.32], [-5.504, 2.216, 11.97], [-4.029, -0.446, 11.983], [-6.907, 4.952, 12.07], [-10.316, 1.338, 11.674], [-8.839, -1.352, 11.671], [-11.791, 4.028, 11.676], [-8.885, 0.374, 11.459], [-11.833, 5.753, 11.456], [-10.357, 3.066, 11.466], [-3.885, 4.868, 11.199], [-2.419, 2.166, 11.22], [-5.348, 7.549, 11.187], [-7.385, 1.203, 10.965], [-10.328, 6.579, 10.96], [-8.842, 3.897, 10.978], [-7.372, 2.964, 10.721], [-5.906, 0.26, 10.698], [-8.835, 5.642, 10.721], [-10.76, -0.654, 10.305], [-13.71, 4.726, 10.309], [-12.236, 2.036, 10.31], [-5.862, 3.785, 10.208], [-4.388, 1.092, 10.191], [-7.336, 6.468, 10.204], [-4.388, 2.843, 9.903], [-2.911, 0.149, 9.904], [-5.864, 5.53, 9.913], [-9.298, 1.898, 9.575], [-7.823, -0.791, 9.575], [-10.773, 4.588, 9.575], [-2.918, 3.648, 9.298], [-1.443, 0.958, 9.298], [-4.392, 6.337, 9.298], [-12.728, 0.017, 9.02], [-11.254, -2.672, 9.02], [-14.203, 2.707, 9.02], [-6.348, 1.767, 8.743], [-4.874, -0.923, 8.743], [-7.823, 4.456, 8.743], [-11.259, 0.824, 8.366], [-9.784, -1.866, 8.366], [-12.734, 3.514, 8.366], [-9.766, -0.107, 8.075], [-12.716, 5.272, 8.075], [-11.241, 2.583, 8.075], [-4.864, 4.331, 7.988], [-3.389, 1.641, 7.988], [-6.339, 7.02, 7.988], [-8.251, 0.724, 7.597], [-11.201, 6.103, 7.597], [-9.726, 3.414, 7.597], [-8.238, 2.479, 7.342], [-6.763, -0.21, 7.342], [-9.713, 5.169, 7.342], [-11.764, -1.198, 7.135], [-14.713, 4.181, 7.135], [-13.238, 1.492, 7.135], [-6.7, 3.324, 6.784], [-5.226, 0.634, 6.784], [-8.175, 6.014, 6.784], [-5.273, 2.355, 6.537], [-3.798, -0.335, 6.537], [-6.747, 5.045, 6.537], [-10.121, 1.449, 6.256], [-8.646, -1.241, 6.256], [-11.595, 4.138, 6.256], [-3.779, 3.203, 5.812], [-2.304, 0.513, 5.812], [-5.254, 5.893, 5.812], [-4.254, 4.694, 5.639], [-2.779, 2.004, 5.639], [-5.728, 7.384, 5.639], [-7.124, 1.342, 5.5], [-10.074, 6.721, 5.5], [-8.599, 4.032, 5.5], [-15.885, 3.278, 15.748], [-17.716, 5.346, 14.05], [-19.184, 2.596, 15.103], [-17.686, 7.619, 16.152], [-20.757, 5.288, 15.205], [-11.999, 5.568, 15.306], [-19.635, 8.76, 14.062], [-22.401, 7.888, 15.421], [-13.565, 8.205, 15.481], [-14.919, 10.983, 15.384], [-11.767, 3.656, 18.409], [-14.765, 4.938, 18.352], [-17.465, 2.159, 18.514], [-15.462, 8.295, 18.429], [-17.993, 5.516, 18.57], [-20.534, 3.286, 18.178], [-18.728, 9.442, 18.566], [-21.012, 6.829, 18.352], [-12.249, 7.201, 18.464], [-24.289, 7.917, 18.466], [-13.743, 2.928, 21.301], [-16.885, 4.004, 21.301], [-19.386, 1.584, 21.301], [-17.526, 7.501, 21.301], [-20.027, 5.08, 21.301], [-11.242, 5.349, 21.301], [-20.668, 8.577, 21.301], [-23.169, 6.156, 21.301], [-14.384, 6.425, 21.301], [-15.025, 9.922, 21.301], [-11.862, 3.377, 24.06], [-15.004, 4.452, 24.06], [-17.505, 2.032, 24.06], [-15.645, 7.949, 24.06], [-18.146, 5.528, 24.06], [-20.647, 3.108, 24.06], [-18.787, 9.025, 24.06], [-21.288, 6.604, 24.06], [-12.503, 6.873, 24.06], [-24.43, 7.68, 24.06]]}, "structure_relaxed_by_DFT": {"cell_angstrom": [[-4.424, 8.069, 0.0], [-11.286, -2.69, 0.0], [0.0, 0.0, 29.56]], "elements": ["B", "B", "B", "B", "B", "B", "Mg", "Mg", "Mg", "B", "B", "B", "B", "B", "B", "Mg", "Mg", "Mg", "B", "B", "B", "B", "B", "B", "Mg", "Mg", "Mg", "B", "B", "B", "B", "B", "B", "Mg", "Mg", "Mg", "B", "B", "B", "B", "B", "B", "Mg", "Mg", "Mg", "B", "B", "B", "B", "B", "B", "Mg", "Mg", "Mg", "B", "B", "B", "B", "B", "B", "Mg", "Mg", "Mg", "B", "B", "B", "B", "B", "B", "Mg", "Mg", "Mg", "B", "B", "B", "B", "B", "B", "Mg", "Mg", "Mg", "B", "B", "B", "B", "B", "B", "Mg", "Mg", "Mg", "Tl", "Tl", "Tl", "Tl", "Tl", "Tl", "Tl", "Tl", "Tl", "Tl", "Tl", "Tl", "Tl", "Tl", "Tl", "Tl", "Tl", "Tl", "Tl", "Tl", "Tl", "Tl", "Tl", "Tl", "Tl", "Tl", "Tl", "Tl", "Tl", "Tl", "Tl", "Tl", "Tl", "Tl", "Tl", "Tl", "Tl", "Tl", "Tl", "Tl"], "positions_angstrom": [[-12.932, 2.518, 13.974], [-11.313, -0.093, 13.918], [-14.421, 5.205, 13.961], [-12.078, 1.254, 13.936], [-10.755, -1.516, 13.978], [-13.706, 3.858, 13.972], [-8.555, 2.311, 12.815], [-7.101, -0.382, 12.813], [-10.039, 5.009, 12.816], [-11.676, -1.154, 12.565], [-14.606, 4.236, 12.557], [-13.147, 1.524, 12.574], [-11.772, 0.54, 12.307], [-10.294, -2.148, 12.32], [-13.256, 3.222, 12.329], [-5.522, 2.214, 11.988], [-4.042, -0.446, 12.003], [-6.942, 4.944, 12.072], [-10.331, 1.328, 11.647], [-8.858, -1.362, 11.643], [-11.809, 4.02, 11.651], [-8.91, 0.363, 11.433], [-11.863, 5.739, 11.443], [-10.382, 3.055, 11.446], [-3.905, 4.852, 11.217], [-2.44, 2.155, 11.233], [-5.374, 7.544, 11.196], [-7.385, 1.197, 10.957], [-10.33, 6.578, 10.965], [-8.85, 3.896, 10.977], [-7.382, 2.959, 10.727], [-5.912, 0.26, 10.714], [-8.849, 5.644, 10.732], [-10.776, -0.662, 10.311], [-13.725, 4.715, 10.311], [-12.25, 2.028, 10.315], [-5.869, 3.782, 10.209], [-4.394, 1.088, 10.195], [-7.344, 6.466, 10.204], [-4.39, 2.844, 9.903], [-2.916, 0.151, 9.901], [-5.865, 5.532, 9.918], [-9.298, 1.898, 9.575], [-7.823, -0.791, 9.575], [-10.773, 4.588, 9.575], [-2.918, 3.648, 9.298], [-1.443, 0.958, 9.298], [-4.392, 6.337, 9.298], [-12.728, 0.017, 9.02], [-11.254, -2.672, 9.02], [-14.203, 2.707, 9.02], [-6.348, 1.767, 8.743], [-4.874, -0.923, 8.743], [-7.823, 4.456, 8.743], [-11.259, 0.824, 8.366], [-9.784, -1.866, 8.366], [-12.734, 3.514, 8.366], [-9.766, -0.107, 8.075], [-12.716, 5.272, 8.075], [-11.241, 2.583, 8.075], [-4.864, 4.331, 7.988], [-3.389, 1.641, 7.988], [-6.339, 7.02, 7.988], [-8.251, 0.724, 7.597], [-11.201, 6.103, 7.597], [-9.726, 3.414, 7.597], [-8.238, 2.479, 7.342], [-6.763, -0.21, 7.342], [-9.713, 5.169, 7.342], [-11.764, -1.198, 7.135], [-14.713, 4.181, 7.135], [-13.238, 1.492, 7.135], [-6.7, 3.324, 6.784], [-5.226, 0.634, 6.784], [-8.175, 6.014, 6.784], [-5.273, 2.355, 6.537], [-3.798, -0.335, 6.537], [-6.747, 5.045, 6.537], [-10.121, 1.449, 6.256], [-8.646, -1.241, 6.256], [-11.595, 4.138, 6.256], [-3.779, 3.203, 5.812], [-2.304, 0.513, 5.812], [-5.254, 5.893, 5.812], [-4.254, 4.694, 5.639], [-2.779, 2.004, 5.639], [-5.728, 7.384, 5.639], [-7.124, 1.342, 5.5], [-10.074, 6.721, 5.5], [-8.599, 4.032, 5.5], [-15.844, 3.196, 15.598], [-17.694, 5.375, 14.062], [-19.319, 2.836, 15.149], [-17.486, 7.641, 16.139], [-20.892, 5.478, 15.161], [-12.062, 5.609, 15.41], [-19.492, 8.594, 14.051], [-22.354, 8.201, 15.288], [-13.463, 8.366, 15.403], [-14.867, 11.09, 15.332], [-11.731, 3.605, 18.286], [-14.729, 4.926, 18.165], [-17.398, 2.191, 18.355], [-15.349, 8.302, 18.322], [-17.967, 5.492, 18.372], [-20.522, 3.266, 18.186], [-18.692, 9.478, 18.347], [-20.948, 6.823, 18.18], [-12.224, 7.201, 18.332], [-24.172, 7.94, 18.229], [-13.758, 2.945, 21.07], [-16.9, 4.021, 21.07], [-19.401, 1.6, 21.07], [-17.541, 7.517, 21.07], [-20.042, 5.096, 21.07], [-11.257, 5.366, 21.07], [-20.683, 8.593, 21.07], [-23.184, 6.172, 21.07], [-14.399, 6.441, 21.07], [-15.041, 9.938, 21.07], [-11.877, 3.393, 23.828], [-15.019, 4.469, 23.828], [-17.52, 2.048, 23.828], [-15.66, 7.966, 23.828], [-18.161, 5.545, 23.828], [-20.662, 3.124, 23.828], [-18.802, 9.041, 23.828], [-21.303, 6.621, 23.828], [-12.518, 6.89, 23.828], [-24.445, 7.697, 23.828]]}, "work_of_adhesion_is_capped": "The calculated work to part is larger than the metal's own work of cohesion, so the work of adhesion is the latter. The work to part is the interface's, and a margin of under about 0.1 J/m² doesn't settle which would break first.", "notes_on_the_results": {"warnings": ["The first layer's atoms have moved sideways against one another by 1.2 Å in rms, so that layer has turned or rearranged under the rest of the film, and the results are for that structure. In PET-MAD this placing takes 0.85 J/m² to part, against a median of 0.83 for all 16.", "The first layer has been pulled out of shape. For 1 of its 10 Tl, the nearest atom of the film's other layers is 4.46 Å away, against 3.37 Å as it was laid. Parting the film just behind that layer wasn't calculated.", "In every placing that PET-MAD tried, some atom left its layer, so this interface is not abrupt."]}, "run_times": ["search of a film's placings with PET-MAD (130 atoms): 155 s on 16 vCPUs (AMD EPYC).", "r²SCAN+rVV10 relaxation of a slab, 6 runs (40 to 130 atoms): 29 to 396 s each on 16 vCPUs (AMD EPYC)."]}